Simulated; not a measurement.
{"formula": "BiInO2", "space_group": "P6_3/mmc", "property": "surface energy and work function", "of": {"face": "(1 0 -1 0)", "termination": "BiO2, with 2 In at 0.97 Å beneath it as cut"}, "method": {"name": "r²SCAN on a slab", "program": "dft", "known_error": "In our r²SCAN tests, work functions were 0.2 eV too low on average and up to 0.7 (37 faces of 16 crystals), and five elements' mean surface energies within 21% of measurement; compounds' are untested."}, "notes": ["The surface stress is rough: in our test on one face of a metal, it went from 0.8 to 1.9 N/m with the mesh and the thickness.", "The cut breaks 8.6 Bi–Bi (3.35 Å) and 8.6 In–O (2.21 Å) bonds per nm², for the two new faces together.", "The slab is bare and stoichiometric. A learned potential (PET-OMat) chose its cut and starting positions, from which r²SCAN relaxed it. A reconstruction may have been missed, and no other thickness was tried.", "The values leave out spin–orbit coupling."], "caution": "Some of these results are doubtful; see the notes after them.", "structure": {"cell": {"a": 3.347, "c": 13.818}, "sites": [["Bi", "2c", "1/3", "2/3", 0.25], ["In", "2a", 0, 0, 0], ["O", "4f", "1/3", "2/3", 0.0779]], "relaxed_in": "r²SCAN", "starting_structure": "a calculated one from the Alexandria database", "slab": {"atoms": 32, "thickness_A": 11.6, "surface_cell": {"a": 3.35, "b": 13.82, "gamma": 90.0}}}, "values": {"surface_energy_J_per_m2": 0.72, "work_function_eV": 3.82, "tensile_surface_stress_averaged_over_directions_N_per_m": 0.8, "outer_atoms_move_out_from_slab_middle_A": {"Bi": -0.01, "O": -0.18}}, "ground_state": {"method": "r²SCAN", "program": "dft", "energy_above_hull_meV_per_atom": 67, "magnetic_order": "none"}, "notes_on_the_results": {"notes": ["The final run, on a finer mesh than the relaxation's, leaves forces of up to 0.20 eV/Å, so the moves are rough.", "The remaining notes are on the crystal's structure and ground state.", "Spin–orbit coupling takes the ground state's density of states at the Fermi level from 0.13 to 0.16 per eV per atom."]}, "run_times": {"this_property": ["The learned potential PET-OMat, first guess at the structure, which DFT may not use (8 atoms): 12 s on 4 vCPUs (AMD EPYC).", "The learned potential PET-OMat, screening and relaxations of candidate slabs, 3 runs (at most 112 atoms): from 30 s (1 face) to 5.5 min (13 faces) on 16 vCPUs, summing to 7.2 min.", "r²SCAN relaxation in a fixed cell, 3 runs (cell with vacuum): from 24 s (16 atoms, 77 k-points, 6 steps) to 2.1 min (64 atoms, 18 k-points, 7 steps) on 16 vCPUs (AMD EPYC), summing to 3.0 min.", "r²SCAN relaxation in a fixed cell (8 atoms, 121 k-points, cell with vacuum, 4 steps): 17 s on 4 vCPUs (AMD EPYC).", "r²SCAN single point, 5 runs: from 21 s (16 atoms, 170 k-points, cell with vacuum) to 2.1 min (64 atoms, 36 k-points, cell with vacuum) on 16 vCPUs (AMD EPYC), summing to 4.1 min.", "r²SCAN single point, 3 runs (8 atoms): from 16 s (1,445 k-points) to 48 s (1,564 k-points) on 4 vCPUs (AMD EPYC), summing to 81 s.", "Together these used 3.9 vCPU-hours.", "These runs were for 4 cuts of its faces together."]}}